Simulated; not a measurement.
{"formula": "La2Pt3Zn", "space_group": "Fmmm", "property": "relaxed structure and formation energy", "method": {"name": "r²SCAN", "program": "our DFT code", "known_error": "On alloys and other crystals with few anions or none in our tests, it missed measured formation enthalpies by 0.05 eV per atom and volumes by 1.5% on average. Its competing phases and elements may have used any of our builds. Put on one zero, their energies agreed within 0.13 meV per atom in nine of ten, but about one magnetic run in fifty ended in another state."}, "notes": ["A learned potential took the relaxation's first steps, and DFT finished it. No distortion of lower symmetry was looked for, except any that an order of spins or orbitals brings, so the crystal may be unstable against one.", "The values with spin–orbit coupling rest on a further run, with no atom moved. All the others leave it out. In our tests on six compounds, our DFT code and VASP differed by 0.01 eV per atom on average in the coupling's effect on the formation energy.", "The hull is built from a list of measured and predicted phases of these elements, in the same method. Most of those were relaxed by a learned potential and then loosely by DFT, which in a few left the potential's cell as it was.", "In our tests the cohesive energies of 22 transition metals missed by 0.4 eV per atom on average, and a compound carries its elements' errors in proportion.", "The states at the Fermi level are averaged over about 0.1 eV.", "A label such as La1 counts that element's sites, in the structure's order.", "The formation energy is relative to double hcp La, fcc Pt and hcp Zn.", "Our list of phases has no other structure of this formula, so none was compared."], "values": {"formation_energy_eV_per_atom": -1.055, "energy_above_hull_meV_per_atom": 53, "cohesive_energy_eV_per_atom": 5.45, "band_gap_eV": 0.0, "states_at_fermi_level_per_eV_per_atom": 0.58, "unenhanced_sommerfeld_coefficient_mJ_per_K2_per_mol_of_atoms": 1.36, "density_g_per_cm3": 11.37, "volume_Å3_per_atom": 22.6, "magnetic_order": "none", "formation_energy_with_spin_orbit_eV_per_atom": -1.021, "band_gap_with_spin_orbit_eV": 0.0, "states_at_fermi_level_with_spin_orbit_per_eV_per_atom": 0.61, "dimensions_of_bonding": 3, "is_polar": false, "nearest_neighbours_Å": {"Pt–Zn": 2.48, "La–Pt": 3.08}, "neighbours": {"La1": "8 Pt (4 at 3.08 and 4 at 3.31 Å), 4 Zn at 3.26 Å and 2 La at 3.91 Å", "La2": "10 Pt (2 at 3.10, 4 at 3.23 and 4 at 3.42 Å), 2 Zn at 3.22 Å and 2 La at 3.89 and 3.94 Å", "Pt1": "1 Zn at 2.50 Å, 2 Pt at 2.69 Å and 6 La (2 at 3.10 and 4 at 3.31 Å)", "Pt2": "1 Zn at 2.48 Å, 2 Pt at 2.69 and 2.70 Å and 6 La (2 at 3.08, 2 at 3.23 and 2 at 3.42 Å)", "Zn": "3 Pt (2 at 2.48 and 1 at 2.50 Å) and 6 La (2 at 3.22 and 4 at 3.26 Å)"}, "lowest_mixture_of_other_formulas": [{"formula": "La6Pt13Zn4", "space_group": "Im-3m", "share_of_atoms": 0.383, "formation_energy_eV_per_atom": -1.074, "structure_is_by_analogy": true}, {"formula": "La2Pt3Zn2", "space_group": "Cmcm", "share_of_atoms": 0.35, "formation_energy_eV_per_atom": -1.018, "structure_is_from": "Alexandria"}, {"formula": "LaPt", "space_group": "Cmcm", "share_of_atoms": 0.267, "formation_energy_eV_per_atom": -1.273, "structure_is_from": "the Materials Project"}], "energy_above_that_mixture_meV_per_atom": 53}, "structure": {"cell": {"a": 7.826, "b": 9.297, "c": 14.91}, "sites": [["La", "8f", 0.25, 0.25, 0.25], ["La", "8g", 0.2485, 0, 0], ["Pt", "8i", 0, 0, 0.1616], ["Pt", "16m", 0, 0.2339, 0.4093], ["Zn", "8i", 0, 0, 0.3291]], "relaxed_in": "r²SCAN", "before_relaxation": {"source": "a calculated one from the Alexandria database", "space_group": "Fmmm", "cell": {"a": 7.75, "b": 8.749, "c": 16.129}, "sites": [["La", "8f", 0.25, 0.25, 0.25], ["La", "8g", 0.2474, 0, 0], ["Pt", "8i", 0, 0, 0.1799], ["Pt", "16m", 0, 0.2462, 0.4164], ["Zn", "8i", 0, 0, 0.3361]]}}, "notes_on_the_results": {"notes": ["No lower state came from starting with parallel or opposed spins."]}, "run_times": {"relaxation_and_ground_state": ["The learned potential PET-MAD, first guess at the structure, which DFT may not use (12 atoms): 15 s on 4 vCPUs (AMD EPYC).", "Our DFT code, r²SCAN single point, 7 runs (12 atoms): from 12 s (128 k-points, light settings) to 33 s (128 k-points, spin-polarised, light settings) on 4 vCPUs (AMD EPYC), summing to 2.7 min.", "Our DFT code, r²SCAN single point, 4 runs: from 9 s (12 atoms, 360 k-points) to 24 s (24 atoms, 64 k-points, spin-polarised, light settings) on 16 vCPUs (AMD EPYC), summing to 75 s.", "Our DFT code, r²SCAN relaxation (12 atoms, 189 k-points, 8 steps): 24 s on 16 vCPUs (AMD EPYC).", "Our DFT code, r²SCAN single point with band energies (12 atoms, 189 k-points, bands at 137 k-points): 15 s on 16 vCPUs (AMD EPYC).", "Our DFT code, r²SCAN single point with density of states (12 atoms, 75 k-points, 600-point k-mesh for the density of states): 15 s on 16 vCPUs (AMD EPYC).", "Our DFT code, r²SCAN+SOC single point with density of states (12 atoms, 75 k-points, 600-point k-mesh for the density of states): 36 s on 16 vCPUs (AMD EPYC).", "Together these used 56 vCPU-minutes."]}}